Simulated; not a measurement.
{"series": "Interstitial F at the dislocations of GaN", "what_changes": "the dislocation", "about": "These values are gathered from the members' own records, and the series may have further members that aren't given here. A pair of members is compared in the methods that have both. The methods disagree on it if two put it in opposite orders, each by more than any stated margin, and it's otherwise too close to tell if one is within that margin. Signs are counted likewise. A percentage is null where the mean size is within the margin. Agreement between methods doesn't show that they're right.", "quantities": [{"quantity": "the binding energy at the best place found, with the Fermi level at mid-gap unless a note says otherwise, in eV (positive for attraction)", "methods_and_checks": ["Plane-wave PAW DFT, on periodic arrays of dislocations 1 to 4 nm apart. r²SCAN relaxed the structures, and the other methods are single points. This kind of calculation missed its small check against measurements. In Si, r²SCAN binds neutral O 44% and neutral B 90% more strongly than measured, and neutral Au 53% more weakly, though measurements average over sites. A weaker check of sites, mostly against images of nitride alloys, passed with 9 of 10: in eight cases in GaN, AlN and diamond (four from one experiment) r²SCAN puts the solute on the observed side of the core, as its size alone would, and in GaN it picks the dislocation that gathers more Al, but not the one that gathers more Mg. Binding energies in other hosts, and the charge levels, are unchecked."], "members": [{"member": "perfect basal screw dislocation (shuffle set)", "note": "Its charge is +1 at the core and −1 in the perfect crystal.", "r²SCAN": 2.77, "HSE06": 3.25, "dielectric-dependent r²SCAN hybrid": 3.13}, {"member": "threading edge (a-type) dislocation (5/7 ring)", "note": "Its charge is +1 at the core and −1 in the perfect crystal. Its Fermi level is 51% of the way up the gap.", "r²SCAN": 3.96, "HSE06": 4.31, "dielectric-dependent r²SCAN hybrid": 4.23}, {"member": "threading edge (a-type) dislocation (8 ring)", "note": "Its charge is −1 at the core and −1 in the perfect crystal. Its record lists doubts.", "r²SCAN": 3.83, "HSE06": 3.92, "dielectric-dependent r²SCAN hybrid": 3.99}, {"member": "threading screw (c-type) dislocation", "note": "Its charge is +1 at the core and −1 in the perfect crystal. Its record lists doubts.", "r²SCAN": 2.72, "HSE06": 3.04, "dielectric-dependent r²SCAN hybrid": 2.98}, {"member": "threading mixed (a+c) dislocation", "note": "Its charge is 0 at the core and −1 in the perfect crystal. Its record lists doubts.", "r²SCAN": 3.16, "HSE06": 3.43, "dielectric-dependent r²SCAN hybrid": 3.73}], "agreement": {"margin": 0.03, "all methods": {"on_each_member's_sign": {"agree": 5, "disagree": 0}, "on_each_pair's_order": {"agree": 10, "disagree": 0}}, "HSE06 against r²SCAN": {"on_each_member's_sign": {"agree": 5, "disagree": 0}, "on_each_pair's_order": {"agree": 10, "disagree": 0}, "mean_difference": 0.302, "mean_absolute_difference_as_percent_of_the_mean_size": 9.2, "mean_absolute_difference_in_changes_between_members_as_percent_of_their_mean_size": 24.3}, "dielectric-dependent r²SCAN hybrid against r²SCAN": {"on_each_member's_sign": {"agree": 5, "disagree": 0}, "on_each_pair's_order": {"agree": 10, "disagree": 0}, "mean_difference": 0.324, "mean_absolute_difference_as_percent_of_the_mean_size": 9.9, "mean_absolute_difference_in_changes_between_members_as_percent_of_their_mean_size": 26.0}}}]}